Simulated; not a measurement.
{"formula": "TaAu3Zn2", "space_group": "P4/mmm", "property": "Bader charges", "method": {"name": "r²SCAN, with Bader's analysis of the density", "program": "our DFT code", "known_error": "In our tests on over 100 crystals, our DFT code's and VASP's mean charges of an element differed by 0.01 e in the median, and by about 0.3 e at most, in perchlorates, where our DFT code's match a calculation with all the electrons."}, "notes": ["Sites are numbered by element in the order of the structure's list, and are given only where an element's atoms differ by 0.05 e or more.", "A Bader charge is not an oxidation state: in a salt it's usually smaller, and in an alloy it also counts how the atoms share the space.", "Our own script averages the atoms' charges, and gives any maximum of the density on a bond between two like atoms of a non-metal or metalloid to those atoms.", "Electrons between the atoms, as in an electride, count as an atom's unless the density has a maximum there.", "The values leave out spin–orbit coupling."], "structure": {"cell": {"a": 2.976, "c": 10.98}, "sites": [["Ta", "1a", 0, 0, 0], ["Au", "1d", 0.5, 0.5, 0.5], ["Au", "2h", 0.5, 0.5, 0.1779], ["Zn", "2g", 0, 0, 0.3393]], "relaxed_in": "r²SCAN", "starting_structure": "a calculated one from the Alexandria database"}, "values": {"mean_charges_e": {"Ta": 1.2, "Au": -0.78, "Zn": 0.56}, "charges_of_unlike_sites_e": {"Au1": -0.6, "Au2": -0.86}, "mean_basin_volumes_Å3": {"Ta": 14.4, "Au": 19.8, "Zn": 11.6}}, "ground_state": {"method": "r²SCAN", "program": "our DFT code", "energy_above_hull_meV_per_atom": 36, "magnetic_order": "none"}, "run_times": {"this_property": ["Our DFT code, r²SCAN single point with Bader charges (6 atoms, 864 k-points): 18 s on 4 vCPUs (AMD EPYC)."]}}